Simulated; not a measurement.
{"formula": "Fe4Ni3Pt", "space_group": "Pmma", "property": "Bader charges", "method": {"name": "r²SCAN, with Bader's analysis of the density", "program": "our DFT code", "known_error": "In our tests on over 100 crystals, our DFT code's and VASP's mean charges of an element differed by 0.01 e in the median, and by about 0.3 e at most, in perchlorates, where our DFT code's match a calculation with all the electrons."}, "notes": ["Sites are numbered by element in the order of the structure's list, and are given only where an element's atoms differ by 0.05 e or more.", "A Bader charge is not an oxidation state: in a salt it's usually smaller, and in an alloy it also counts how the atoms share the space.", "Our own script averages the atoms' charges, and gives any maximum of the density on a bond between two like atoms of a non-metal or metalloid to those atoms.", "Electrons between the atoms, as in an electride, count as an atom's unless the density has a maximum there.", "The values leave out spin–orbit coupling.", "The remaining notes are on the crystal's structure and ground state.", "r²SCAN puts the magnetic metals Cr, Fe and Co too low in energy beside many of their compounds, so one that has been made can seem unstable, most of all where that element is among its competing phases.", "r²SCAN can give a metal moments that are too large, or that the real one lacks, and can choose the wrong order."], "structure": {"cell": {"a": 8.378, "b": 5.139, "c": 4.429}, "sites": [["Fe", "4g", 0, 0.2402, 0], ["Fe", "4k", 0.25, 0.2406, 0.3361], ["Ni", "2c", 0, 0, 0.5], ["Ni", "2e", 0.25, 0, 0.835], ["Ni", "2f", 0.25, 0.5, 0.8499], ["Pt", "2d", 0, 0.5, 0.5]], "relaxed_in": "r²SCAN", "starting_structure": "a calculated one from the Alexandria database"}, "values": {"mean_charges_e": {"Fe": 0.44, "Ni": -0.22, "Pt": -1.09}, "charges_of_unlike_sites_e": {"Ni1": -0.19, "Ni2": -0.3, "Ni3": -0.18}, "mean_basin_volumes_Å3": {"Fe": 10.6, "Ni": 11.8, "Pt": 17.8}}, "ground_state": {"method": "r²SCAN", "program": "our DFT code", "energy_above_hull_meV_per_atom": 40, "magnetic_order": "ferromagnetic"}, "run_times": {"this_property": ["Our DFT code, r²SCAN single point with Bader charges (16 atoms, 448 k-points, spin-polarised): 67 s on 16 vCPUs (AMD EPYC)."]}}